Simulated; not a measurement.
{"material": "amorphous Si₆₀H₁₉N₁₁C₁₀ at 2.290 g/cm³", "nominal_atomic_percent": {"C": 10.0, "H": 19.0, "N": 11.0, "Si": 60.0}, "how_its_cells_were_made": "Learned potentials (NEPs) cooled 6 melts of about 113 atoms (starting temperature 3300 to 3600 K) at 7.2 to 7.9 K/ps, at the stated density. Of several coolings of each, the amorphous one of lowest energy was annealed by the learned potential PET-MAD. The amorphous ones were 6 from NEP89. VASP, in r²SCAN+rVV10 without spin, then relaxed each glass's atoms at 0 K. Springs hindered gas molecules from forming while it was hot. The density is an input. So fast a quench leaves far more dangling bonds than a real film has, and the composition may really crystallise or unmix.", "caution": "Some of these results are doubtful; see the notes after them.", "cell": "Number 2 of 6. One cell's values scatter about the glass's.", "atoms_in_the_cell": {"C": 11, "H": 21, "N": 13, "Si": 68}, "structure": {"method": "A learned potential's quench, last relaxed in r²SCAN+rVV10 by our DFT code.", "cubic_cell_side_angstrom": 11.764, "positions_angstrom": {"C": [[6.91, 10.12, 9.51], [0.21, 9.58, 7.59], [10.66, 7.31, 10.14], [7.24, 0.68, 5.45], [1.31, 1.92, 10.59], [5.1, 0.56, 10.74], [1.25, 3.35, 7.99], [11.11, 8.44, 7.26], [8.87, 0.63, 10.82], [1.95, 4.42, 8.84], [1.64, 9.72, 7.33]], "H": [[0.75, 5.67, 0.57], [11.08, 4.7, 9.28], [10.32, 7.72, 11.1], [9.03, 0.1, 0.01], [1.35, 4.71, 9.7], [0.23, 3.66, 7.78], [9.87, 0.99, 10.54], [1.01, 1.84, 5.42], [9.86, 2.73, 7.94], [1.15, 2.97, 10.83], [2.29, 1.66, 11.01], [2.27, 8.2, 9.61], [2.11, 5.33, 8.24], [9.88, 7.46, 1.56], [2.18, 8.79, 7.11], [1.74, 3.28, 7.01], [11.71, 7.51, 7.25], [2.93, 4.09, 9.2], [0.53, 1.37, 11.14], [11.76, 7.33, 10.16], [7.61, 7.81, 10.78]], "N": [[2.67, 0.72, 8.13], [5.56, 0.49, 7.95], [8.56, 0.42, 8.03], [7.12, 2.75, 7.41], [9.92, 10.12, 9.32], [1.16, 10.79, 9.8], [8.38, 7.82, 8.45], [11.45, 0.73, 8.41], [3.94, 10.16, 9.17], [4.23, 0.86, 5.59], [4.52, 0.23, 0.06], [10.26, 1.17, 5.88], [4.35, 3.0, 7.34]], "Si": [[5.0, 7.19, 8.19], [6.33, 10.36, 2.87], [8.48, 7.47, 2.11], [11.26, 0.02, 5.0], [10.71, 5.37, 3.29], [0.97, 8.57, 4.45], [9.1, 4.22, 11.71], [11.43, 10.81, 8.84], [9.23, 1.47, 2.68], [5.62, 5.75, 11.41], [1.79, 6.56, 5.26], [10.03, 5.52, 9.93], [7.82, 9.6, 1.35], [0.58, 0.41, 2.89], [7.19, 1.94, 1.71], [2.91, 3.81, 4.08], [3.41, 8.62, 1.6], [11.74, 10.43, 1.42], [2.97, 2.75, 1.98], [3.47, 11.28, 4.8], [7.11, 1.0, 7.26], [6.52, 9.09, 6.0], [9.24, 5.36, 6.22], [1.4, 10.55, 5.63], [4.75, 7.91, 11.6], [4.27, 4.14, 5.95], [1.42, 10.78, 11.45], [2.99, 0.44, 2.61], [7.51, 5.59, 1.05], [6.08, 3.77, 4.59], [0.75, 6.16, 1.99], [4.24, 9.05, 5.54], [3.44, 10.86, 0.79], [8.37, 6.06, 8.35], [4.69, 3.74, 0.57], [9.11, 6.76, 4.3], [6.9, 8.69, 8.21], [11.6, 5.01, 5.43], [1.22, 1.64, 8.74], [9.7, 10.23, 4.35], [6.18, 5.47, 9.1], [4.89, 8.65, 3.33], [4.11, 1.28, 7.27], [5.38, 11.16, 9.29], [0.8, 3.07, 4.58], [5.68, 1.42, 4.68], [2.47, 10.81, 8.59], [5.41, 0.64, 2.48], [2.79, 5.97, 3.2], [7.51, 10.72, 4.82], [5.64, 2.38, 10.56], [3.74, 8.45, 9.61], [3.99, 6.55, 6.17], [7.87, 2.2, 11.26], [5.76, 3.32, 8.36], [10.26, 3.5, 1.9], [8.82, 1.65, 4.97], [8.52, 11.17, 9.44], [9.6, 10.87, 2.1], [6.35, 4.0, 2.29], [5.92, 7.14, 4.77], [0.6, 2.61, 2.24], [6.82, 9.04, 11.11], [9.95, 8.43, 8.78], [7.9, 3.52, 5.99], [10.04, 1.3, 7.58], [1.09, 8.47, 2.12], [10.56, 8.34, 5.29]]}}, "density": {"method": "It's an input.", "g_per_cm3": 2.29}, "pressure": {"method": "The static pressure at that density, in r²SCAN+rVV10 by our DFT code.", "known_error": "It was within 1.5 GPa of VASP's in 19 films. It depends on the quench, and isn't a prediction of a deposited film's stress.", "gpa": 1.3}, "thermal_conductivity": {"method": "Calculated by the harmonic theory of Allen and Feldman, in r²SCAN+rVV10 without spin, by our plane-wave PAW DFT code. That relaxed the cell's atoms again at its volume, to 0.003 eV/Å, and found its force constants by perturbation theory, at 500 eV and the k-point (¼, ¼, ¼). They were interpolated to 4×4×4 wavevectors. The long-ranged forces of the Born charges are left out in this cell, where the filled and empty levels at that k-point, which may be a defect's, lie within 0.5 eV, and the levels there are smeared by 0.05 eV. A mode's diffusivity sums its couplings to the others by the heat flux, and we gave that sum's delta function a Gaussian's standard deviation of 1.3 meV, which is four spacings of the lower half of the modes. The modes have Bose–Einstein statistics, and the structure is frozen at every temperature. Anharmonicity, the long free paths of sound waves, any electrons' heat and a film's interfaces are left out.", "known_error": "It failed its check, and can read far too low. For 17 films of silicon nitride, silicon and carbon at room temperature, it gave a median 0.7 of the measured value, and 0.4 to 1.0 for eight in ten. It told them apart no better than one constant does. Hydrogenated silicon came out at a third of the measured value, and a bulk diamond-like carbon at under a tenth. Three carbon films read 0.8 to 1.5 at room temperature, and 0.4 to 0.9 at 100 K.", "at_300_k_w_per_m_k": 0.64, "along_x_y_and_z_at_300_k_w_per_m_k": [0.741, 0.587, 0.591], "by_temperature_w_per_m_k": {"100 K": 0.35, "150 K": 0.478, "200 K": 0.557, "250 K": 0.607, "300 K": 0.64, "400 K": 0.678, "500 K": 0.698, "600 K": 0.709}}, "notes_on_the_results": {"caution": ["Some or all of this glass's cells have partly unmixed, into domains about as wide as a cell. So the values can depend on the cell's size, and needn't be a uniform glass's."]}, "run_times": ["r²SCAN+rVV10 relaxation, perturbation theory and Allen–Feldman sums in our DFT code (113 atoms): 673 s on 16 vCPUs (AMD EPYC)."]}